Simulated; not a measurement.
{"material": "I4/mcm Ta₂Si(211) on Fm-3m TaN(100)", "family": "joints between two conductors", "design": {"substrate": "TaN Fm-3m", "film": "Ta2Si", "fit": 1}, "method": "One abrupt interface between two stoichiometric slabs in vacuum, at 0 K, with the film strained to the substrate. Indices are on the axes of each space group's standard setting. Each crystal was relaxed beforehand in r²SCAN+rVV10 in VASP. The learned potential PET-MAD ranked its faces and endings, and with D3 chose the arrangement, and but for magnetic metals and some other magnets set the film's thinning and inner displacements and each slab's far face, which DFT holds as they are. r²SCAN+rVV10 in our DFT code (PAW, 480 eV, dipole correction) relaxed up to 6 Å on each side of the interface, and the same atoms of each slab alone, for up to three pairs of endings. The values are those of the pair with the highest work of separation less the cost of its two cuts, which is the potential's less what the bare slabs gain in DFT.", "check_against_measurements": {"summary": "The works were compared with published values for 30 pairs. The 6 pairs of solid elements, whose values rest on estimated surface energies, were 0.27 J/m² off (root mean square), but the 24 of a metal on a carbide, nitride or boride, mostly measured as liquid drops and then raised by 28% (the median by which the solid metals' calculated surface energies exceed their liquids' measured surface tensions), were 1.3 J/m² too high on average, and their differences hardly beat predicting none (1.15 against 1.26 J/m²). The work functions of 41 faces, nearly all of elements, were 0.31 eV off, and 0.11 eV too low on average. Works between other compounds, and the distance, are unchecked. About a fifth of the library was added after this comparison: most of its magnets, ordered alloys and semimetals, every crystal of over 24 atoms, and those with Pr, Nd or a noble gas.", "properties": {"work of separation": {"bar": "missed, with an error in a change of 1.18 J/m², against a bar of 0.45 and 1.44 for predicting no change", "least_change_taken_as_resolved": "1.45 J/m²"}, "contact potential": {"bar": "missed, with an error in a change of 0.41 eV, against a bar of 0.30 and 0.82 for predicting no change", "least_change_taken_as_resolved": "0.45 eV"}}}, "warnings": ["Nothing tests whether the two crystals would react, or whether this interface could be grown. Other faces, endings or oxygen contents can give very different values."], "substrate": {"formula": "TaN", "space_group": "Fm-3m", "lattice_lengths_A": [4.389, 4.389, 4.389], "face": "(100)", "cells_in_the_ending": 1, "outer_planes_before_relaxing": "TaN, TaN at 2.2 Å", "bare_work_function_eV": 3.09}, "film": {"formula": "Ta2Si", "space_group": "I4/mcm", "lattice_lengths_A": [6.152, 6.152, 5.042], "face": "(211)", "cells_in_the_ending": 1, "outer_planes_before_relaxing": "TaSi, Ta₂ at 0.6 Å, TaSi at 1.1 Å, TaSi at 2.5 Å", "note": "The lattice lengths are the unstrained crystal's, and the bare levels the strained film's.", "bare_work_function_eV": 4.43}, "fit": "2 cells of Ta₂Si(211) on 8 of TaN(100), with [11-3] along [010], in 77.0 Å² and 156 atoms; the film is strained by +0.6% and −3.1% in the plane and +1.0% along its normal", "values": {"work_of_separation_J_per_m2": 3.18, "shortest_distance_across_A": 2.27, "contact_potential_eV": 1.34}, "standard_errors": {}, "definitions": {"work_of_separation_J_per_m2": "The energy to part the interface into two relaxed slabs, with the film still strained.", "shortest_distance_across_A": "The shortest distance between an atom of the substrate and one of the film.", "contact_potential_eV": "The film's work function less the substrate's, on the bare faces that join."}, "search": ["the learned potential PET-MAD, with D3's dispersion, relaxed 32 placings, and has a work of separation of 3.05 J/m² for this one", "TaN ends, before relaxing and in one cell of its face, in TaN, TaN at 2.2 Å", "Ta₂Si ends, before relaxing and in one cell of its face, in TaSi, Ta₂ at 0.6 Å, TaSi at 1.1 Å, TaSi at 2.5 Å"], "other_endings": [], "bonding": "shortest distance across 2.27 Å (Ta–N, the film's atom first); contacts within 1.17 times their covalent radii and 0.7 Å of both atoms' shortest: Ta–N 2.6 per nm² at 2.27–2.43 Å, Si–Ta 7.8 per nm² at 2.50–3.04 Å, Ta–Ta 16.9 per nm² at 2.65–3.48 Å", "structure": {"cell_A": [[-6.206, 6.206, 0.0], [-3.103, -9.309, 0.0], [0.0, 0.0, 38.4]], "symbols": "Ta N Ta N Ta N Ta N Ta N Ta N Ta N Ta N Ta N Ta N Ta N Ta N Ta N Ta N Ta N Ta N Ta N Ta N Ta N Ta N Ta N Ta N Ta N Ta N Ta N Ta N Ta N Ta N Ta N Ta N Ta N Ta N Ta N Ta N Ta N Ta N Ta N Ta N Ta N Ta N Ta N Ta N Ta N Ta N Ta N Ta N Ta N Ta N Si Ta Ta Ta Ta Si Si Ta Ta Ta Ta Si Si Ta Ta Ta Ta Si Si Ta Ta Ta Ta Si Si Ta Ta Ta Ta Si Si Ta Ta Ta Ta Si Si Ta Ta Ta Ta Si Si Ta Ta Ta Ta Si Si Ta Ta Ta Ta Si Si Ta Ta Ta Ta Si", "substrate_atoms": 96, "positions_from_the_learned_potential_A": [[-4.93, -1.66, 7.29], [-6.48, -3.2, 6.93], [-6.44, -3.18, 9.22], [-4.89, -1.63, 9.47], [-4.95, -1.64, 11.68], [-6.51, -3.2, 11.47], [-6.45, -2.96, 13.75], [-4.75, -1.52, 13.83], [-4.97, -1.63, 15.99], [-6.51, -3.27, 15.94], [-6.36, -3.05, 18.13], [-4.75, -1.51, 18.08], [-4.93, 1.45, 7.29], [-6.48, -0.1, 6.93], [-6.44, -0.08, 9.22], [-4.89, 1.48, 9.47], [-4.95, 1.46, 11.68], [-6.51, -0.09, 11.47], [-6.54, -0.17, 13.73], [-4.99, 1.35, 13.84], [-4.85, 1.57, 16.02], [-6.41, 0.04, 16.03], [-6.44, -0.1, 18.3], [-4.77, 1.52, 18.1], [-4.93, 4.55, 7.29], [-6.48, 3.0, 6.93], [-6.44, 3.02, 9.22], [-4.89, 4.58, 9.47], [-4.95, 4.57, 11.68], [-6.51, 3.01, 11.47], [-6.36, 3.1, 13.73], [-4.89, 4.8, 13.76], [-4.98, 4.47, 15.9], [-6.52, 2.99, 15.96], [-6.49, 3.26, 18.98], [-4.95, 4.55, 17.96], [-1.83, -4.76, 7.29], [-3.38, -6.31, 6.93], [-3.34, -6.28, 9.22], [-1.79, -4.73, 9.47], [-1.84, -4.74, 11.68], [-3.4, -6.3, 11.47], [-3.36, -6.08, 13.73], [-1.68, -4.64, 13.92], [-1.86, -4.73, 16.12], [-3.39, -6.35, 15.98], [-3.36, -6.13, 18.28], [-1.69, -4.58, 18.29], [-1.83, -1.66, 7.29], [-3.38, -3.2, 6.93], [-3.34, -3.18, 9.22], [-1.79, -1.63, 9.47], [-1.84, -1.64, 11.68], [-3.4, -3.2, 11.47], [-3.43, -3.29, 13.71], [-1.9, -1.76, 13.8], [-1.75, -1.53, 15.96], [-3.3, -3.07, 15.97], [-3.38, -3.17, 18.47], [-1.75, -1.55, 18.02], [-1.83, 1.45, 7.29], [-3.38, -0.1, 6.93], [-3.34, -0.08, 9.22], [-1.79, 1.48, 9.47], [-1.84, 1.46, 11.68], [-3.4, -0.09, 11.47], [-3.24, 0.02, 13.72], [-1.78, 1.69, 13.87], [-1.88, 1.42, 16.01], [-3.41, -0.09, 15.92], [-3.21, -0.13, 18.84], [-1.8, 1.51, 18.24], [-4.93, -4.76, 7.29], [-3.38, 3.0, 6.93], [-3.34, 3.02, 9.22], [-4.89, -4.73, 9.47], [-4.95, -4.74, 11.68], [-3.4, 3.01, 11.47], [-3.53, 3.01, 13.72], [-5.14, -4.72, 13.8], [-4.8, -4.66, 15.91], [-3.28, 3.09, 15.95], [-3.42, 3.16, 18.61], [-4.95, -4.7, 18.02], [-8.04, -1.66, 7.29], [-0.28, -0.1, 6.93], [-0.24, -0.08, 9.22], [-8.0, -1.63, 9.47], [-8.05, -1.64, 11.68], [-0.3, -0.09, 11.47], [-0.45, -0.08, 13.75], [-8.24, -1.62, 13.78], [-7.9, -1.55, 15.89], [-0.18, -0.0, 16.01], [-0.1, -0.02, 18.44], [-8.02, -1.55, 17.96], [-6.49, 0.1, 31.47], [-2.84, -2.52, 30.94], [-3.89, 0.46, 30.67], [-6.2, 2.54, 30.61], [-0.99, -0.63, 30.28], [-5.23, -1.67, 30.32], [-3.86, -3.48, 28.85], [-6.44, 0.11, 28.73], [-1.36, -3.08, 28.34], [-3.57, -1.0, 28.26], [-6.17, -2.65, 27.95], [-1.02, -0.59, 27.68], [-5.87, 3.82, 26.48], [-3.87, -3.38, 26.27], [-4.93, -0.4, 25.89], [-8.64, -3.01, 25.83], [-1.99, -1.57, 25.53], [-6.15, -2.58, 25.26], [-3.26, 0.29, 24.1], [-5.83, 3.9, 23.86], [-3.8, -8.55, 23.5], [-4.5, -1.86, 23.36], [-5.61, 1.08, 23.04], [-1.94, -1.46, 23.02], [-6.79, 2.9, 21.61], [-3.28, 0.28, 21.55], [-5.75, -1.36, 20.91], [-0.43, -0.78, 21.08], [-2.91, -2.49, 20.98], [-5.4, 1.17, 20.39], [-4.94, 4.76, 31.47], [-4.4, -7.17, 30.94], [-5.44, -4.2, 30.67], [-7.75, -2.12, 30.61], [-2.54, -5.29, 30.28], [-3.68, 2.98, 30.32], [-2.31, 1.18, 28.85], [-4.89, 4.77, 28.73], [-2.91, -7.73, 28.34], [-5.12, -5.65, 28.26], [-4.62, 2.01, 27.95], [-2.57, -5.25, 27.68], [-7.42, -0.83, 26.48], [-2.32, 1.27, 26.27], [-6.48, -5.05, 25.89], [-7.09, 1.65, 25.83], [-3.56, -6.18, 25.4], [-4.6, 2.07, 25.27], [-4.83, -4.35, 23.96], [-7.45, -0.76, 23.81], [-2.28, -3.98, 23.5], [-2.88, 2.74, 23.43], [-7.15, -3.49, 22.98], [-3.5, -6.11, 22.67], [-8.36, -1.64, 21.47], [-4.89, -4.38, 21.13], [-4.28, 3.34, 21.22], [-1.88, -5.31, 20.59], [-4.54, -7.33, 20.48], [-7.29, -3.53, 20.4]], "relaxed_positions_A": [[-4.93, -1.66, 7.29], [-6.48, -3.2, 6.93], [-6.44, -3.18, 9.22], [-4.89, -1.63, 9.47], [-4.95, -1.64, 11.68], [-6.51, -3.2, 11.47], [-6.45, -3.0, 13.71], [-4.72, -1.6, 13.82], [-5.03, -1.65, 15.96], [-6.54, -3.33, 15.88], [-6.4, -3.07, 18.07], [-4.78, -1.57, 18.05], [-4.93, 1.45, 7.29], [-6.48, -0.1, 6.93], [-6.44, -0.08, 9.22], [-4.89, 1.48, 9.47], [-4.95, 1.46, 11.68], [-6.51, -0.09, 11.47], [-6.5, -0.23, 13.72], [-4.92, 1.23, 13.81], [-4.88, 1.52, 15.94], [-6.45, 0.02, 15.97], [-6.45, -0.08, 18.23], [-4.65, 1.32, 17.98], [-4.93, 4.55, 7.29], [-6.48, 3.0, 6.93], [-6.44, 3.02, 9.22], [-4.89, 4.58, 9.47], [-4.95, 4.57, 11.68], [-6.51, 3.01, 11.47], [-6.3, 2.99, 13.72], [-4.91, 4.78, 13.76], [-4.99, 4.43, 15.88], [-6.52, 2.95, 15.95], [-6.65, 3.35, 19.09], [-5.0, 4.48, 17.96], [-1.83, -4.76, 7.29], [-3.38, -6.31, 6.93], [-3.34, -6.28, 9.22], [-1.79, -4.73, 9.47], [-1.84, -4.74, 11.68], [-3.4, -6.3, 11.47], [-3.35, -6.12, 13.69], [-1.65, -4.72, 13.9], [-1.91, -4.75, 16.13], [-3.39, -6.4, 15.91], [-3.34, -6.19, 18.16], [-1.71, -4.58, 18.28], [-1.83, -1.66, 7.29], [-3.38, -3.2, 6.93], [-3.34, -3.18, 9.22], [-1.79, -1.63, 9.47], [-1.84, -1.64, 11.68], [-3.4, -3.2, 11.47], [-3.41, -3.38, 13.72], [-1.84, -1.88, 13.76], [-1.77, -1.56, 15.88], [-3.33, -3.09, 15.93], [-3.37, -3.19, 18.43], [-1.83, -1.55, 17.97], [-1.83, 1.45, 7.29], [-3.38, -0.1, 6.93], [-3.34, -0.08, 9.22], [-1.79, 1.48, 9.47], [-1.84, 1.46, 11.68], [-3.4, -0.09, 11.47], [-3.16, -0.09, 13.7], [-1.81, 1.67, 13.87], [-1.85, 1.4, 16.02], [-3.38, -0.12, 15.87], [-3.26, -0.18, 18.79], [-1.82, 1.49, 18.21], [-4.93, -4.76, 7.29], [-3.38, 3.0, 6.93], [-3.34, 3.02, 9.22], [-4.89, -4.73, 9.47], [-4.95, -4.74, 11.68], [-3.4, 3.01, 11.47], [-3.57, 3.0, 13.75], [-5.14, -4.78, 13.78], [-4.78, -4.7, 15.89], [-3.33, 3.05, 15.98], [-3.51, 3.08, 18.54], [-5.0, -4.73, 18.02], [-8.04, -1.66, 7.29], [-0.28, -0.1, 6.93], [-0.24, -0.08, 9.22], [-8.0, -1.63, 9.47], [-8.05, -1.64, 11.68], [-0.3, -0.09, 11.47], [-0.47, -0.1, 13.79], [-8.24, -1.67, 13.77], [-7.87, -1.59, 15.85], [-0.19, -0.03, 16.02], [-0.13, -0.03, 18.35], [-8.03, -1.57, 17.96], [-6.55, 0.15, 31.49], [-2.9, -2.47, 30.96], [-3.95, 0.5, 30.69], [-6.25, 2.58, 30.63], [-1.04, -0.59, 30.31], [-5.29, -1.63, 30.34], [-3.91, -3.43, 28.87], [-6.5, 0.16, 28.76], [-1.42, -3.03, 28.36], [-3.63, -0.95, 28.28], [-6.22, -2.6, 27.97], [-1.08, -0.55, 27.7], [-5.92, 3.87, 26.5], [-3.92, -3.34, 26.29], [-4.98, -0.36, 25.92], [-8.7, -2.96, 25.85], [-2.0, -1.52, 25.52], [-6.21, -2.54, 25.27], [-3.29, 0.3, 24.12], [-5.87, 3.91, 23.87], [-3.86, -8.53, 23.48], [-4.54, -1.83, 23.37], [-5.63, 1.1, 23.06], [-1.97, -1.45, 23.0], [-6.85, 2.89, 21.65], [-3.28, 0.3, 21.55], [-5.82, -1.33, 20.85], [-0.44, -0.8, 21.07], [-2.97, -2.47, 20.95], [-5.45, 1.19, 20.4], [-5.0, 4.8, 31.49], [-4.45, -7.13, 30.96], [-5.5, -4.15, 30.69], [-7.8, -2.07, 30.63], [-2.59, -5.24, 30.31], [-3.73, 3.03, 30.34], [-2.36, 1.22, 28.87], [-4.95, 4.81, 28.76], [-2.97, -7.69, 28.36], [-5.18, -5.61, 28.28], [-4.67, 2.05, 27.97], [-2.63, -5.2, 27.7], [-7.48, -0.79, 26.5], [-2.37, 1.32, 26.29], [-6.53, -5.01, 25.92], [-7.15, 1.69, 25.85], [-3.56, -6.13, 25.41], [-4.64, 2.11, 25.28], [-4.87, -4.32, 23.97], [-7.5, -0.74, 23.84], [-2.35, -3.97, 23.49], [-2.91, 2.76, 23.43], [-7.17, -3.46, 22.97], [-3.55, -6.1, 22.64], [-8.39, -1.62, 21.46], [-4.95, -4.39, 21.24], [-4.34, 3.35, 21.18], [-1.92, -5.33, 20.58], [-4.54, -7.36, 20.4], [-7.31, -3.52, 20.35]], "largest_force_eV_per_A": 0.066}, "run_times": ["structure search with the learned potential PET-MAD and D3 (156 atoms): 272 s on 16 vCPUs (AMD EPYC).", "r²SCAN+rVV10 relaxation of a slab in our DFT code, 4 runs (60 to 156 atoms): 50 to 449 s each on 16 vCPUs (AMD EPYC, Intel Xeon).", "r²SCAN+rVV10 single point of a slab in our DFT code, 3 runs (60 to 156 atoms): 46 to 425 s each on 16 vCPUs (AMD EPYC)."]}